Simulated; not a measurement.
{"formula": "Sb2TeI", "space_group": "R-3m", "property": "band gap", "method": {"name": "HSE06, without phonons or spin–orbit coupling, but for the values that name the coupling", "program": "dft", "known_error": "In our tests on 27 semiconductors to which it gave under 1 eV, HSE06 missed the measured gap by 0.2 eV on average."}, "notes": ["The change that spin–orbit coupling makes to the gap is from HSE06 made self-consistent with it.", "The gap with the coupling is the one to compare with measurement.", "In our tests on 16 gaps under 4 eV, HSE06 with the coupling was 0.2 eV narrower than measured on average, and it can be 1 eV narrower in an ionic crystal.", "Coordinates of k are in the reciprocal axes of the conventional cell.", "The remaining notes are on the crystal's structure and ground state.", "The ground state's two gaps alone don't show whether spin–orbit coupling has inverted the bands."], "caution": "Some of these results are doubtful; see the notes after them.", "values": {"band_gap_eV": 0.5, "gap_type": "direct", "valence_top_at": "zone-boundary point k = (0, 0, 1.5)", "conduction_bottom_at": "zone-boundary point k = (0, 0, 1.5)", "least_direct_gap_eV": 0.5, "band_gap_with_spin_orbit_eV": 0.17, "least_direct_gap_with_spin_orbit_eV": 0.17}, "structure": {"cell": {"a": 4.233, "c": 55.56}, "sites": [["Sb", "6c", 0, 0, 0.0588], ["Sb", "6c", 0, 0, 0.1807], ["Te", "6c", 0, 0, 0.305], ["I", "6c", 0, 0, 0.4293]], "relaxed_in": "r²SCAN+rVV10", "starting_structure": "a calculated one, made by putting other elements into a structure from the Materials Project or the Crystallography Open Database and relaxing it with the learned potential PET-OMat"}, "ground_state": {"method": "r²SCAN+rVV10", "program": "dft", "energy_above_hull_meV_per_atom": 25, "band_gap_eV": 0.36, "band_gap_with_spin_orbit_eV": 0.1, "magnetic_order": "none"}, "notes_on_the_results": {"notes": ["In so narrow a gap the coupling may have inverted the bands, which this calculation doesn't check.", "The remaining notes are on the crystal's structure and ground state.", "The crystal's relaxation moved far from the starting structure."]}, "run_times": {"this_property": ["HSE06 single point with band energies, 2 runs (8 atoms, bands at 5 k-points): 20 s (49 k-points) and 32 s (64 k-points) on 16 vCPUs (AMD EPYC).", "HSE06+SOC single point with band energies, 3 runs (8 atoms, 49 k-points): from 1.7 min (bands at 1 k-point) to 4.5 min (bands at 3 k-points) on 32 vCPUs, summing to 11 min.", "Together these used 5.9 vCPU-hours."]}}